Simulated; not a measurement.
{"formula": "Li6MgBr2Cl6", "space_group": "Fm-3m", "property": "effective masses", "method": {"name": "r²SCAN without spin–orbit coupling or phonons, as the bare bands' conductivity masses, averaged over each edge's carriers at 300 K", "program": "The DFT code and BoltzTraP2 26.3.1", "known_error": "In our tests against HSE06 with spin–orbit coupling, r²SCAN's mean masses were 8% off for the electrons of 12 semiconductors and 13% off for the holes of nine, which were mostly too light."}, "notes": ["The distance to the next band is the least at one k-point, among the states within 0.1 eV of the edge.", "Coordinates of k are in the reciprocal axes of the conventional cell.", "The remaining notes are on the crystal's structure and ground state.", "The gap of a halide in r²SCAN is typically 25 to 35% too narrow, by our tests."], "values": {"electron_mass_mₑ": 0.43, "electron_density_of_states_mass_mₑ": 0.42, "effective_density_of_conduction_states_at_300_K_per_cm3": 6.9e+18, "conduction_bottom_at": "Γ", "distance_to_the_next_conduction_band_eV": 0.68, "hole_mass_mₑ": 2.5, "hole_density_of_states_mass_mₑ": 14, "effective_density_of_valence_states_at_300_K_per_cm3": 1.3e+21, "valence_top_at": "near k = (0.32, 0.32, 0)", "distance_to_the_next_valence_band_eV": 0.0}, "structure": {"cell": {"a": 10.496}, "sites": [["Li", "24d", 0, 0.25, 0.25], ["Mg", "4a", 0, 0, 0], ["Br", "8c", 0.25, 0.25, 0.25], ["Cl", "24e", 0.2387, 0, 0]], "relaxed_in": "r²SCAN", "starting_structure": "a calculated one, made by putting other elements into a structure from the Materials Project or the Crystallography Open Database and relaxing it with the learned potential PET-OMat"}, "ground_state": {"method": "r²SCAN", "program": "dft", "energy_above_hull_meV_per_atom": 12, "magnetic_order": "none"}, "notes_on_the_results": {"notes": ["The valence band comes within 0.02 eV of its top at Γ too."]}, "run_times": {"this_property": ["r²SCAN single point with band energies, 2 runs (15 atoms, 3×3×3 k-mesh): 5 s (bands at 1 k-point) and 8 s (bands at 16 k-points) on 4 vCPUs (Intel Xeon).", "r²SCAN single point with band energies, 5 runs (15 atoms, 3×3×3 k-mesh): from 7 s (bands at 73 k-points) to 16 s (bands at 320 k-points) on 16 vCPUs, summing to 51 s.", "BoltzTraP2, band interpolation and Boltzmann transport (15 atoms, 10 bands, 399 irreducible k-points): 10 s on 4 vCPUs (AMD EPYC).", "Together these used 15 vCPU-minutes."]}}